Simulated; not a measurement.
{"formula": "Cs6MgCl8", "space_group": "Fm-3m", "property": "Bader charges", "method": {"name": "r²SCAN+rVV10, with Bader's analysis of the density", "program": "our DFT code", "known_error": "In our tests on over 100 crystals, our DFT code's and VASP's mean charges of an element differed by 0.01 e in the median, and by about 0.3 e at most, in perchlorates, where our DFT code's match a calculation with all the electrons."}, "notes": ["A Bader charge is not an oxidation state: in a salt it's usually smaller, and in an alloy it also counts how the atoms share the space.", "Our own script averages the atoms' charges, and gives any maximum of the density on a bond between two like atoms of a non-metal or metalloid to those atoms.", "The remaining notes are on the crystal's structure and ground state.", "The gap of a halide in r²SCAN+rVV10 is typically 25 to 35% too narrow, by our tests."], "values": {"mean_charges_e": {"Cs": 0.86, "Mg": 1.75, "Cl": -0.86}, "mean_basin_volumes_Å3": {"Cs": 38.7, "Mg": 5.9, "Cl": 36.3}}, "structure": {"cell": {"a": 13.493}, "sites": [["Cs", "24d", 0, 0.25, 0.25], ["Mg", "4a", 0, 0, 0], ["Cl", "8c", 0.25, 0.25, 0.25], ["Cl", "24e", 0.1908, 0, 0]], "relaxed_in": "r²SCAN+rVV10", "starting_structure": "a calculated one, made by putting other elements into a structure from the Materials Project or the Crystallography Open Database and relaxing it with the learned potential PET-OMat"}, "ground_state": {"method": "r²SCAN+rVV10", "program": "our DFT code", "energy_above_hull_meV_per_atom": 76, "magnetic_order": "none"}, "notes_on_the_results": {"notes": ["The basins leave out 14% of the cell, where the density is under 0.001 electrons per bohr³."]}, "run_times": {"this_property": ["Our DFT code, r²SCAN+rVV10 single point with Bader charges (15 atoms, 4×4×4 k-mesh): 37 s on 4 vCPUs (Intel Xeon)."]}}